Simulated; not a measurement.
{"formula": "MgGeTeO6", "space_group": "P-31c", "property": "dielectric response", "method": {"name": "r²SCAN perturbation theory, at 0 K", "program": "dft", "known_error": "In our tests against measurements, in r²SCAN, electronic permittivities of main-group and closed-shell compounds were typically 4% too high (65 crystals), and static ones under 20 were 4% off (85, mostly measured at room temperature)."}, "notes": ["The indices and the reflectance, at normal incidence, hold well below the gap and above the vibrations, and the polarisability is by Clausius and Mossotti's relation. A single permittivity is a mean over directions, and the single index and the reflectance follow from the mean electronic permittivity. The principal indices are listed lowest first, and the birefringence is their spread.", "Tensors have x along a and y in the plane of a and b, and a Born tensor is that of the atom at its site's listed position, with a row for each direction of the field.", "The listed frequencies are harmonic, at Γ and transverse, with each degenerate set given once. Stability away from Γ wasn't calculated.", "The values leave out spin–orbit coupling.", "The remaining notes are on the crystal's structure and ground state.", "The gap in r²SCAN is typically 20 to 30% too narrow, by our tests."], "structure": {"cell": {"a": 4.969, "c": 9.096}, "sites": [["Mg", "2b", 0, 0, 0], ["Ge", "2c", "1/3", "2/3", 0.25], ["Te", "2d", "2/3", "1/3", 0.25], ["O", "12i", 0.0045, 0.359, 0.1354]], "relaxed_in": "r²SCAN", "starting_structure": "a calculated one from the Alexandria database"}, "values": {"static_permittivity": 9.65, "electronic_permittivity": 3.47, "ionic_permittivity": 6.18, "refractive_index": 1.86, "principal_refractive_indices": [1.732, 1.923, 1.923], "birefringence": 0.192, "reflectance_below_the_gap": 0.091, "electronic_polarisability_Å3_per_formula_unit": 10.5, "static_permittivity_tensor": [[10.6, 0, 0], [0, 10.6, 0], [0, 0, 7.78]], "electronic_permittivity_tensor": [[3.7, 0, 0], [0, 3.7, 0], [0, 0, 3.0]], "born_charges_e": [{"site": "Mg", "mean": 2.42, "tensor": [[2.29, -0.15, 0], [0.15, 2.29, 0], [0, 0, 2.7]]}, {"site": "Ge", "mean": 3.75, "tensor": [[4.4, 0, 0], [0, 4.4, 0], [0, 0, 2.45]]}, {"site": "Te", "mean": 4.74, "tensor": [[5.35, 0, 0], [0, 5.35, 0], [0, 0, 3.53]]}, {"site": "O", "mean": -1.82, "tensor": [[-2.22, -0.33, 0.15], [-0.31, -1.79, -0.24], [0.24, -0.32, -1.45]]}], "infrared_active_frequencies_cm-1": [171, 232, 252, 254, 260, 328, 347, 369, 484, 543, 563, 628, 658, 716], "permittivity_that_each_adds": [0.0, 0.0, 1.14, 0.82, 0.02, 0.05, 2.2, 0.01, 0.25, 1.24, 0.24, 0.0, 0.16, 0.06], "other_optical_frequencies_cm-1": [83, 138, 159, 303, 328, 346, 365, 374, 403, 422, 486, 562, 582, 613, 652, 661, 706, 712, 713, 751], "highest_polar_longitudinal_frequency_cm-1": 766}, "ground_state": {"method": "r²SCAN", "program": "dft", "energy_above_hull_meV_per_atom": 0, "magnetic_order": "none"}, "notes_on_the_results": {"notes": ["Of the 6.18 that the ions add to the mean permittivity, 2.20 comes from the vibration at 347 cm⁻¹ (kinetic energy 77% O and 21% Ge), 1.24 from that at 543 cm⁻¹ (89% O) and 1.14 from that at 252 cm⁻¹ (71% Mg and 29% O). The polar vibrations' mean frequency, weighted by what each adds and taken over inverse squares, is 331 cm⁻¹.", "The lowest optical vibration's kinetic energy is 45% Te, 29% O and 26% Ge, and the highest one's 78% O and 15% Te.", "The structure's symmetry forbids piezoelectricity."]}, "run_times": {"this_property": ["r²SCAN DFPT Γ-point phonons, permittivity and Born charges with their ground state (18 atoms, 75 k-points, further k-points of its own for the field's response): 29 s on 16 vCPUs (AMD EPYC)."]}}